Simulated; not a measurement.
{"film": "fluorosilicate glass (SiOF) with 7% F", "guest": "Pb", "method": "Plane-wave PAW DFT in our DFT code, at Γ, in fixed periodic cells with one added atom of the guest. Many starts were proposed by a learned potential, and r²SCAN found every structure here, with a cutoff of 330 eV, coarse grids and a held total spin. Energies are single points at those structures, with a free spin and the program's search for lower electronic states, in r²SCAN, r²SCAN+rVV10 and PBEsol at 570 eV, and in HSE06 and DD-PBE0 at 510 eV. (The cutoffs are smooth, and the program's warnings quote their upper ends, 10% higher.) Another method may prefer another site, spin or path than r²SCAN's. DD-PBE0 is PBE0 with 1/ε∞ of exact exchange, here 0.48. A full shell with a wide gap was tested for a magnetic state only in r²SCAN. There is no spin–orbit coupling, and no thermal or zero-point term. A cell's highest filled and lowest empty Kohn–Sham levels are given where they lie at the guest, shifted for its images, which can put them outside the gap.", "cells": "The film is modelled by 5 periodic cells, with no surface, which were chosen from 12 for a low energy and a wide gap. Each was built from chosen groups, with no dangling bond, by Wooten, Winer and Weaire's bond switching on our own rough springs, at a chosen 2.1 g/cm³, so its chemistry is assumed, and a deposited film has more defects. The learned potential PET-MAD-S 1.6 then relaxed each, with or without a brief anneal, and kept whichever of 50 or more local disturbances lowered it, and r²SCAN+rVV10 relaxed it to zero stress. This record uses 3 of them.", "check_against_measurements": "We found no measured energy of solution or charge level to check these against. Ten ions' bonds in silica, two silicate glasses and As₂Se₃ were a mean of 3.7% from those in X-ray absorption, and mostly too long, which missed our mark of 3%. The measured ions have compensating charges nearby, which these lack, and six are in a glass of another composition.", "known_errors": "Cells scatter by a median 0.14 eV, and in 10 trials another seed's first search moved the stablest energy by a mean of 0.15 eV (each about 6% of a typical one), and at worst by 0.65 eV. In cells four times as large, 9 energies at charge +1 moved by a mean of 0.02 eV (about 1%), 16 at +2 by 0.10 eV (2%), and 10 at higher charges by 0.25 eV (5%), and at worst by 0.53 eV. About a tenth of charged sites have a potential that is centred away from the guest, and can be further off. VASP's r²SCAN, at the same structures, differed from 21 energies of solution by a mean of 0.04 eV (1.5%). A search twice as hard found a site over 0.1 eV lower for 16 of 81 charges, and ended that much higher for 3. Real films have rarer and deeper sites, and other defects, than a few small cells do, and their density may differ.", "film_alone": {"atoms_in_a_cell": {"Si": 36, "F": 8, "O": 68}, "density_g_per_cm3": 2.2, "r²SCAN_permittivity_at_Γ_as_a_median_of_three_cells": {"static": 3.58, "optical": 2.07}, "gap_at_Γ_eV": {"r²SCAN": 6.57, "r²SCAN+rVV10": 6.45, "PBEsol": 5.86, "HSE06": 7.68, "DD-PBE0": 10.86}}, "definitions": "An energy of solution is that of moving one atom from its own crystal (fcc Pb, relaxed in each semilocal method on a dense mesh), or from the vacuum, to the lowest site found in a cell. Any electrons go to or from the middle of that method's gap. A real contact sets another Fermi level, and each eV higher adds the charge × 1 eV, so a negative energy needn't mean that the metal dissolves. A charge is the whole cell's, and needn't be the guest's oxidation state. Its images are corrected by Kumagai and Oba's scheme. Charges from 0 to +3 were tried. A learned potential relaxed over 100 starts in a cell, in its voids and its bonds, and at each charge r²SCAN relaxed the lowest few and some others. The guest replaces no atom, so a slow reaction with the film could end lower. A charge has values only if r²SCAN leaves no loose electron, hole or spin in the film in at least half of the cells, though the film's own bonds may take up or give a pair of electrons. A level under 0 or over the gap lies in a band. Two of the film's atoms count as bonded up to 0.33 Å over their covalent radii's sum, unless both are Si, Ge, B or P and they share two or more N, O or C neighbours. A bond is listed as broken or made only if their distance also changes by over 0.5 Å, and a metal's contacts with metals, Si or Ge aren't listed.", "stablest_charge_at_mid-gap": {"r²SCAN": "+1", "r²SCAN+rVV10": "+1", "PBEsol": "+1", "HSE06": "+1", "DD-PBE0": "+1"}, "its_mean_energy_of_solution_eV": {"from_its_crystal": {"r²SCAN": 1.54, "r²SCAN+rVV10": 1.38, "PBEsol": 1.95}, "from_the_free_atom": {"r²SCAN": -1.27, "r²SCAN+rVV10": -1.72, "PBEsol": -1.39, "HSE06": -1.26, "DD-PBE0": -1.55}}, "references'_moments_μB": {"the_free_atom": 2.0}, "mean_charge_levels_over_the_valence_edge_eV": {"r²SCAN": {"+2/+1": 2.43, "+1/0": 4.31}, "r²SCAN+rVV10": {"+2/+1": 2.43, "+1/0": 4.29}, "PBEsol": {"+2/+1": 2.34, "+1/0": 4.1}, "HSE06": {"+2/+1": 3.31, "+1/0": 5.22}, "DD-PBE0": {"+2/+1": 5.15, "+1/0": 7.11}}, "methods_agree_on": {"the_stablest_charge": true, "the_sign_from_its_crystal": true, "the_sign_from_the_free_atom": true}, "by_charge": {"0": {"mean_from_its_crystal_eV": {"r²SCAN": 2.57, "r²SCAN+rVV10": 2.45, "PBEsol": 3.12}, "mean_from_the_free_atom_eV": {"r²SCAN": -0.24, "r²SCAN+rVV10": -0.65, "PBEsol": -0.22, "HSE06": 0.12, "DD-PBE0": 0.13}, "r²SCAN_lowest_sites": {"cell 1": {"from_its_crystal_eV": 2.59, "film's_bonds_changed": "none", "neighbours_Å": "none (the nearest is F at 2.87)", "guest's_Bader_charge_e": 0.18, "cell's_moment_μB": 2.0, "guest's_Hirshfeld_moment_μB": 1.5, "highest_filled_level": {"over_the_film's_valence_edge_eV": 4.94, "share_on_the_guest": 0.69}, "lowest_empty_level": {"over_the_film's_valence_edge_eV": 5.91, "share_on_the_guest": 0.6}, "atoms_within_3.6_Å_of_the_guest_xyz": "F -0.22 2.53 -1.34; O -1.27 -2.10 2.11; O -2.87 -0.08 1.58; O -0.95 -3.10 -0.80; F 0.13 0.21 -3.44; O 2.85 1.13 -1.61"}, "cell 2": {"from_its_crystal_eV": 2.66, "film's_bonds_changed": "none", "neighbours_Å": "none (the nearest is O at 3.00)", "guest's_Bader_charge_e": 0.16, "cell's_moment_μB": 2.0, "guest's_Hirshfeld_moment_μB": 1.5, "highest_filled_level": {"over_the_film's_valence_edge_eV": 4.83, "share_on_the_guest": 0.67}, "lowest_empty_level": {"over_the_film's_valence_edge_eV": 5.98, "share_on_the_guest": 0.6}, "atoms_within_3.6_Å_of_the_guest_xyz": "O -1.45 -2.40 -1.07; O 1.13 2.81 -0.31; O 2.73 1.37 1.16; O -2.84 -0.37 -1.88; O -0.76 3.07 1.50; F 1.01 -2.40 2.35; Si -2.06 -1.67 -2.37"}, "cell 3": {"from_its_crystal_eV": 2.45, "film's_bonds_changed": "none", "neighbours_Å": "none (the nearest is O at 2.87)", "guest's_Bader_charge_e": 0.14, "cell's_moment_μB": 2.0, "guest's_Hirshfeld_moment_μB": 1.54, "highest_filled_level": {"over_the_film's_valence_edge_eV": 4.78, "share_on_the_guest": 0.69}, "lowest_empty_level": {"over_the_film's_valence_edge_eV": 6.11, "share_on_the_guest": 0.56}, "atoms_within_3.6_Å_of_the_guest_xyz": "O -2.11 -1.84 0.62; O 1.90 2.17 -0.13; O -0.45 3.31 -0.13; F 0.00 -3.28 0.79"}}}, "+1": {"mean_from_its_crystal_eV": {"r²SCAN": 1.54, "r²SCAN+rVV10": 1.38, "PBEsol": 1.95}, "mean_from_the_free_atom_eV": {"r²SCAN": -1.27, "r²SCAN+rVV10": -1.72, "PBEsol": -1.39, "HSE06": -1.26, "DD-PBE0": -1.55}, "r²SCAN_lowest_sites": {"cell 1": {"from_its_crystal_eV": 1.5, "charge_correction_in_that_eV": 0.45, "film's_bonds_changed": "none", "neighbours_Å": "O 2.70", "guest's_Bader_charge_e": 0.93, "cell's_moment_μB": 1.0, "guest's_Hirshfeld_moment_μB": 0.78, "highest_filled_level": {"over_the_film's_valence_edge_eV": 2.85, "share_on_the_guest": 0.71}, "lowest_empty_level": {"over_the_film's_valence_edge_eV": 4.31, "share_on_the_guest": 0.6}, "atoms_within_3.6_Å_of_the_guest_xyz": "O -0.30 -2.63 -0.56; F 0.79 0.29 -2.69; O -1.95 0.37 2.02; F 0.25 2.79 -0.70; O -0.71 -1.83 2.44; O -1.77 -1.31 -2.30; Si -1.43 -2.79 -1.75"}, "cell 2": {"from_its_crystal_eV": 1.58, "charge_correction_in_that_eV": 0.44, "film's_bonds_changed": "none", "neighbours_Å": "F 2.61", "guest's_Bader_charge_e": 0.9, "cell's_moment_μB": 1.0, "guest's_Hirshfeld_moment_μB": 0.79, "highest_filled_level": {"over_the_film's_valence_edge_eV": 2.68, "share_on_the_guest": 0.74}, "lowest_empty_level": {"over_the_film's_valence_edge_eV": 4.21, "share_on_the_guest": 0.59}, "atoms_within_3.6_Å_of_the_guest_xyz": "F 0.68 2.09 -1.41; O -1.87 0.22 -2.12; O 2.28 -0.43 1.64; O -2.12 -1.96 -0.75; O 0.61 -2.29 2.24; O 2.02 2.09 1.55; Si -2.15 -1.39 -2.27; O 2.87 0.89 -1.87"}, "cell 3": {"from_its_crystal_eV": 1.55, "charge_correction_in_that_eV": 0.42, "film's_bonds_changed": "none", "neighbours_Å": "O 2.64, O 2.69", "guest's_Bader_charge_e": 0.87, "cell's_moment_μB": 1.0, "guest's_Hirshfeld_moment_μB": 0.77, "highest_filled_level": {"over_the_film's_valence_edge_eV": 2.74, "share_on_the_guest": 0.72}, "lowest_empty_level": {"over_the_film's_valence_edge_eV": 4.33, "share_on_the_guest": 0.59}, "atoms_within_3.6_Å_of_the_guest_xyz": "O 2.20 -0.37 -1.41; O 2.03 1.75 -0.10; O -2.06 -1.85 -0.31; O -2.16 -0.55 1.85; O -0.66 1.52 2.56; F -0.69 -2.06 -2.41; Si 3.04 1.01 -1.16; Si -2.52 -2.02 1.24; O 0.28 3.33 0.95; Si -1.67 0.35 3.12; Si -2.19 -2.09 -1.91"}}}, "+2": {"mean_from_its_crystal_eV": {"r²SCAN": 2.4, "r²SCAN+rVV10": 2.18, "PBEsol": 2.55}, "mean_from_the_free_atom_eV": {"r²SCAN": -0.42, "r²SCAN+rVV10": -0.92, "PBEsol": -0.8, "HSE06": -0.72, "DD-PBE0": -1.27}, "r²SCAN_lowest_sites": {"cell 1": {"from_its_crystal_eV": 2.23, "charge_correction_in_that_eV": 1.72, "film's_bonds_changed": "none", "neighbours_Å": "O 2.45, F 2.45, O 2.55", "guest's_Bader_charge_e": 1.63, "cell's_moment_μB": 0, "lowest_empty_level": {"over_the_film's_valence_edge_eV": 2.83, "share_on_the_guest": 0.58}, "atoms_within_3.6_Å_of_the_guest_xyz": "O -2.42 0.37 -0.05; F 0.25 -0.42 2.40; O 0.18 -2.54 0.05; F 1.04 1.08 -2.18; O -1.47 2.17 1.41; O 2.21 -1.66 -1.20; O 0.97 2.84 1.37; O -1.87 -2.28 1.54; Si 1.81 -2.81 -0.13; Si -2.96 0.04 -1.58; O -2.46 -1.48 -1.83; O -2.13 1.05 -2.51; Si -2.90 1.57 1.02"}, "cell 2": {"from_its_crystal_eV": 2.38, "charge_correction_in_that_eV": 1.86, "film's_bonds_changed": "none", "neighbours_Å": "O 2.45, O 2.55, O 2.57", "guest's_Bader_charge_e": 1.59, "cell's_moment_μB": 0, "lowest_empty_level": {"over_the_film's_valence_edge_eV": 2.84, "share_on_the_guest": 0.58}, "atoms_within_3.6_Å_of_the_guest_xyz": "O -2.33 0.06 0.75; O -0.35 -2.51 0.28; O -0.63 0.28 -2.47; O 0.64 -1.80 -1.94; O -0.47 2.19 1.89; O -1.02 3.10 -0.42; Si 0.47 -3.13 -1.04; Si 0.09 -0.99 -3.25; Si -2.50 -0.53 2.32; F -2.42 -1.83 -1.66; O -2.86 1.15 -1.63; O -1.82 -1.98 2.35; Si -0.18 3.46 0.93"}, "cell 3": {"from_its_crystal_eV": 2.58, "charge_correction_in_that_eV": 1.79, "film's_bonds_changed": "none", "neighbours_Å": "O 2.55, O 2.58, O 2.61", "guest's_Bader_charge_e": 1.61, "cell's_moment_μB": 0, "lowest_empty_level": {"over_the_film's_valence_edge_eV": 2.24, "share_on_the_guest": 0.63}, "atoms_within_3.6_Å_of_the_guest_xyz": "O 0.39 -1.60 1.94; O 2.33 0.22 -1.08; O 0.31 -0.37 -2.57; O 0.27 2.67 0.75; O 0.98 -2.76 -0.18; O -1.56 1.39 2.16; Si 1.91 0.04 -2.67; Si 1.29 -2.89 1.41; O -3.12 0.56 -1.42; Si -0.87 2.85 1.92"}}}}, "charges_with_no_value": {"+3": "In r²SCAN a hole lies in the film, or in a new bond between its anions, in most or all of the cells."}, "run_times": ["the guest's starting places, by geometry alone, 3 runs: 11 to 13 s each on 4 vCPUs (Intel Xeon).", "relaxations with a learned potential, and not DFT, 24 runs (113 atoms): 4 to 35 s each on one shared H100.", "relaxations at each charge, in r²SCAN at the searches' cutoff, in our DFT code, 3 runs (113 atoms): 1,752 to 3,224 s each on 8 vCPUs (AMD EPYC, Intel Xeon).", "single points in r²SCAN, then r²SCAN+rVV10, then PBEsol, with the search for lower states, in our DFT code, 12 runs (112 to 113 atoms): 63 to 732 s each on 8 vCPUs (AMD EPYC, AMD EPYC 9755, Intel Xeon).", "single points in HSE06, then DD-PBE0, with the search for lower states, in our DFT code, 3 runs (112 atoms): 13 to 17 s each on one H200.", "single points in HSE06, then DD-PBE0, with the search for lower states, in our DFT code, 9 runs (113 atoms): 15 to 47 s each on one H100.", "relaxations of the film with the guest taken out, in r²SCAN at the searches' cutoff, in our DFT code, 3 runs (112 atoms): 120 to 336 s each on 4 vCPUs (AMD EPYC, AMD EPYC 9755, Intel Xeon).", "the free atom in r²SCAN, in our DFT code (1 atoms): 520 s on 8 vCPUs (AMD EPYC).", "the free atom in r²SCAN+rVV10, in our DFT code (1 atoms): 533 s on 8 vCPUs (AMD EPYC).", "the free atom in PBEsol, in our DFT code (1 atoms): 472 s on 8 vCPUs (AMD EPYC).", "the free atom in HSE06, in our DFT code (1 atoms): 110 s on 8 vCPUs (AMD EPYC).", "the free atom in DD-PBE0, in our DFT code (1 atoms): 151 s on 8 vCPUs (Intel Xeon).", "the guest's own crystal, relaxed in r²SCAN, in our DFT code (1 atoms): 16 s on 8 vCPUs (AMD EPYC).", "the guest's own crystal, relaxed in r²SCAN+rVV10, in our DFT code (1 atoms): 16 s on 8 vCPUs (AMD EPYC).", "the guest's own crystal, relaxed in PBEsol, in our DFT code (1 atoms): 12 s on 8 vCPUs (AMD EPYC)."]}